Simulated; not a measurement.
{"property": "hyperfine couplings of a paramagnetic defect, as ESR and ENDOR would see them", "host": "wurtzite GaN", "formula": "GaN", "defect": "Mg on a site of Ga next to Zn on a site of Ga", "symbol": "Mg_Ga–Zn_Ga", "charge": 0, "spin_S": "1", "method": "Every coupling is calculated by DFT, and not measured, in the plane-wave PAW program VASP 6.6.1 (a patched build), with the tensors as in Szász, Hornos, Marsman and Gali (Phys. Rev. B 88, 075202). Each is under its method's name: the screened hybrid HSE06; DD-PBE0, an unscreened hybrid with a share of 1/ε∞ = 0.184 of exact exchange (with ε∞ from r²SCAN in our DFT code); the meta-GGA r²SCAN; or the GGA PBEsol. With less exact exchange a trapped carrier tends to spread further. The cell has 156 sites, on r²SCAN's lattice from our DFT code, with the Γ point alone, a cutoff of 405 eV and the PAW files Ga_d_GW, Mg_pv, N and Zn_GW. The starting structure and the spin came from an earlier search over sites, shapes and spins, in r²SCAN and HSE06 in our DFT code. HSE06 relaxed it at that spin, aiming at forces under 0.05 eV/Å. Each method was then made self-consistent at that one structure and spin, from HSE06's orbitals. To show the one k-point's error, which is probably smaller in the hybrids, PBEsol was also run on a 2×2×2 Monkhorst–Pack mesh. The contact term includes VASP's perturbative term for the core's polarisation at N, which VASP finds with a GGA's potential in every method. It leaves out the frozen core's polarisation at Ga, Mg and Zn. No zero-field splitting is given, since this method can't give one for spins on heavier atoms or on separate anions. The calculation is scalar-relativistic, with no spin–orbit coupling, and so has no g shift and no orbital term. It has no vibrations either. Nuclear spins, moments and abundances are from EasySpin's table, after Stone (IAEA INDC(NDS)-0658 and 0650). For Zn the quadrupole moment is from Stone's later table (INDC(NDS)-0833).", "lab_check": "For nuclei other than transition-metal guests' own, the method passed its check against 73 measured couplings of 45 centres: HSE06's median error in a coupling's size was 7%, with 65 within 30%. DD-PBE0's was 7%, r²SCAN's 10% and PBEsol's 19%. HSE06's median error in 16 measured quadrupole couplings' sizes was 8%, and 58 of 71 centres had the point group of their source's model. Signs weren't checked, and many of the measured values were read from abstracts or from others' tables. Another 8 measured centres have no finished calculation.", "known_error": "In tests in HSE06 on a few centres, the largest coupling of the atom with the most spin changed by up to 7% in a cell twice as large (5 centres, in SiC, AlN, Si₃N₄ and HfO₂), by up to 3% with a higher cutoff and finer grids (9 centres), and by under 1% when relaxed further (10). In the first two of those tests, weaker couplings changed by up to 11% and 6%. All of those were at the Γ point. For five more centres in smaller cells of InGaZnO₄, In₂O₃ and ZnO, three of them at a mean-value point, the higher cutoff and finer grids changed none by over 4%. In narrower gaps the spin reaches further, and the errors are larger: for Se⁺ in Si, in PBEsol, 512 sites on a mesh changed the nearest Si's coupling by about 20%, and a weaker one by over a factor of two. Each PAW file was tested on a few small radicals or free ions, against all-electron X2C in PySCF in the same functional, with the coupling's operator by our own code. Each isotope below has VASP's error in a for the worst test with s-like spin, and for the worst with pure p or d spin, whose a comes from polarisation alone, where there was such a test. Those errors are percentages of the all-electron HSE06 value, and a positive one lies on the side away from zero. With p or d spin, much of r²SCAN's and PBEsol's difference from HSE06 in a is this error in the core's treatment, so b and the atoms' spins compare the functionals more fairly. The field gradients weren't tested in that way. Quadrupole couplings of B, Zn, Ga, Ge and In may be somewhat off. Searching 61 defects again, with three times the random moves, found a lower state at 7 of their 183 stable charges (4%).", "definitions": "Couplings are for H = S·A·I, with the state's whole spin S, and include the sign of the isotope's magnetic moment. The isotropic part a is the contact term. The axial part b is half of the dipolar principal value of largest size, so an axial tensor has a + 2b along its axis and a − b across it. At g = 2, 28.0 MHz splits a line by 1 mT. Vzz is the electric field gradient's principal value of largest size, and η is |Vxx − Vyy|/|Vzz|. In the methods other than HSE06, b and Vzz are from the principal values whose axes lie nearest to HSE06's. An atom's spin is the net spin, in electrons, of all the space that is nearer to it than to any other atom, so a vacancy's is shared among its neighbours. The parts by angular momentum are those within its PAW sphere, which misses much of a diffuse orbital and can take in some of a neighbour's. Places are in Å from the defect's middle. They and the axes are in the Cartesian frame of the primitive cell below. A small v is a vacancy.", "notes": ["In HSE06 13% of the net spin lies on the half of the cell's atoms that are furthest from the defect and from its main spins, so its couplings probably depend on the cell's size.", "In PBEsol and PBEsol on the mesh a level is partly filled, or a filled one lies above an empty one, so there the state isn't a gapped ground state at this spin."], "structure_in_HSE06": {"in_words": "One Mg lies on a 4-fold site of Ga, with 4 N at 2.02 to 2.09 Å. One Zn lies on a 4-fold site of Ga, with 4 N at 1.97 to 2.08 Å. Those two atoms are 3.18 Å apart.", "atoms_as_element_x_y_z_spin": ["Mg 0.80 0.46 1.30 0.01", "Zn -0.80 -0.46 -1.30 0.05", "N 0.83 0.48 -1.88 0.06", "N -0.84 -2.39 -1.87 0.15", "N -2.48 0.47 -1.87 0.15", "N 2.44 -0.54 0.68 0.04", "N 0.75 2.38 0.68 0.04", "N 0.74 0.43 3.36 0.06", "N -0.95 -0.55 0.77 0.65"]}, "spin_on_all_atoms_by_element": {"HSE06": {"Ga": -0.09, "Mg": 0.01, "N": 2.03, "Zn": 0.05}, "DD-PBE0": {"Ga": -0.07, "Mg": 0.01, "N": 2.0, "Zn": 0.06}, "r²SCAN": {"Ga": -0.06, "Mg": 0.01, "N": 1.99, "Zn": 0.06}, "PBEsol": {"Ga": 0.01, "Mg": 0.01, "N": 1.92, "Zn": 0.06}, "PBEsol on the mesh": {"Ga": 0.02, "Mg": 0.01, "N": 1.9, "Zn": 0.07}}, "isotopes": {"⁶⁷Zn": {"I": "5/2", "γ/2π_MHz/T": 2.669, "Q_barn": 0.122, "natural_abundance_percent": 4.1, "tests_on_radicals": {"with s-like spin": {"all_electron_a_in_HSE06_MHz": 577, "VASP's_error_percent": {"HSE06": -2, "r²SCAN": -1, "PBEsol": 0}}, "VASP's_error_in_b_in_HSE06_percent": 3}}, "²⁵Mg": {"I": "5/2", "γ/2π_MHz/T": -2.608, "Q_barn": 0.199, "natural_abundance_percent": 10.0, "tests_on_radicals": {"with s-like spin": {"all_electron_a_in_HSE06_MHz": -177, "VASP's_error_percent": {"HSE06": 0, "r²SCAN": -6, "PBEsol": 0}}, "VASP's_error_in_b_in_HSE06_percent": 1}}, "⁶⁹Ga": {"I": "3/2", "γ/2π_MHz/T": 10.248, "Q_barn": 0.171, "natural_abundance_percent": 60.108, "tests_on_radicals": {"with s-like spin": {"all_electron_a_in_HSE06_MHz": 1783, "VASP's_error_percent": {"HSE06": -1, "r²SCAN": -3, "PBEsol": 0}}, "with pure p spin": {"all_electron_a_in_HSE06_MHz": -310, "VASP's_error_percent": {"HSE06": 22, "r²SCAN": 31, "PBEsol": 5}}, "VASP's_error_in_b_in_HSE06_percent": -2}}, "¹⁴N": {"I": "1", "γ/2π_MHz/T": 3.078, "Q_barn": 0.02044, "natural_abundance_percent": 99.632, "tests_on_radicals": {"with s-like spin": {"all_electron_a_in_HSE06_MHz": 127, "VASP's_error_percent": {"HSE06": 2, "r²SCAN": 13, "PBEsol": 5}}, "with pure p spin": {"all_electron_a_in_HSE06_MHz": 26.2, "VASP's_error_percent": {"HSE06": 6, "r²SCAN": 67, "PBEsol": 22}}, "VASP's_error_in_b_in_HSE06_percent": 3}}}, "about_the_shells": "No symmetry was imposed on the runs. The approximate point group has those of the crystal's operations that keep the nearby atoms within 0.07 Å (0.2 Å in a flexible network, if its bonds match), and the main spins and their couplings within 15%, in HSE06 or on a mesh if one was run. Spins and tensors are averaged over it, since the supercell and its k-point often have less symmetry than the defect. Where they split like nuclei by more than that, the group found is too low. A shell is the nuclei of one element that lie about as far from the defect's middle and whose principal values match within about 5% of the largest, by symmetry or by chance. Its values are their mean, and its place, neighbours and axis are those of one of them. Only the defect's own atoms, those with the most spin and the most strongly coupled are given, and none that lies nearly as close to the defect's image in the next cell. The values are for one frozen structure, whose spin can be gathered on fewer atoms than ESR finds. A real centre that hops or tunnels between like distortions shows their average, and one on another of the host's sites may differ.", "approximate_point_group": "Cs", "shells": [{"nucleus": "⁶⁷Zn", "count": 1, "role": "the defect's own", "place_Å": "-0.80 -0.46 -1.30", "from_the_nearest_atom_with_the_most_spin_Å": 2.08, "neighbours": "4 N at 1.97 to 2.08 Å", "spin_on_each_atom": {"HSE06": 0.051, "DD-PBE0": 0.055, "r²SCAN": 0.059, "PBEsol": 0.061, "PBEsol on the mesh": 0.07}, "spin_in_its_sphere_in_HSE06": {"s": -0.015, "p": 0.02, "d": 0.054}, "isotropic_a_MHz": {"HSE06": -33.5, "DD-PBE0": -29.9, "r²SCAN": -25.9, "PBEsol": -13.4, "PBEsol on the mesh": -15.1}, "axial_b_MHz": {"HSE06": 2.63, "DD-PBE0": 2.51, "r²SCAN": 1.97, "PBEsol": 1.23, "PBEsol on the mesh": 2.08}, "principal_values_in_HSE06_MHz": [-37.9, -34.4, -28.3], "axis_of_b_in_HSE06": "-0.02 -0.01 1.00", "quadrupole_coupling_eQVzz/h_MHz": {"HSE06": 21.4, "DD-PBE0": 20.2, "r²SCAN": 16.9, "PBEsol": 12.7, "PBEsol on the mesh": 15.5}, "η_in_HSE06": 0.7}, {"nucleus": "²⁵Mg", "count": 1, "role": "the defect's own", "place_Å": "0.80 0.46 1.30", "from_the_nearest_atom_with_the_most_spin_Å": 2.09, "neighbours": "4 N at 2.02 to 2.09 Å", "spin_on_each_atom": {"HSE06": 0.014, "DD-PBE0": 0.013, "r²SCAN": 0.011, "PBEsol": 0.012, "PBEsol on the mesh": 0.013}, "spin_in_its_sphere_in_HSE06": {"s": -0.002, "p": 0.005, "d": 0.004}, "isotropic_a_MHz": {"HSE06": 2.79, "DD-PBE0": 2.77, "r²SCAN": 2.26, "PBEsol": 1.57, "PBEsol on the mesh": 1.88}, "axial_b_MHz": {"HSE06": -0.64, "DD-PBE0": -0.58, "r²SCAN": -0.47, "PBEsol": -0.38, "PBEsol on the mesh": -0.45}, "principal_values_in_HSE06_MHz": [3.56, 3.3, 1.5], "axis_of_b_in_HSE06": "0.84 0.48 0.24", "quadrupole_coupling_eQVzz/h_MHz": {"HSE06": 8.5, "DD-PBE0": 7.87, "r²SCAN": 6.84, "PBEsol": 5.86, "PBEsol on the mesh": 6.39}, "η_in_HSE06": 0.49}, {"nucleus": "⁶⁹Ga", "count": 2, "place_Å": "-0.86 -2.37 1.37", "from_the_nearest_atom_with_the_most_spin_Å": 1.92, "neighbours": "4 N at 1.92 to 1.95 Å", "spin_on_each_atom": {"HSE06": -0.007, "DD-PBE0": -0.005, "r²SCAN": -0.005, "PBEsol": 0.0, "PBEsol on the mesh": 0.0}, "spin_in_its_sphere_in_HSE06": {"s": -0.006, "p": -0.011, "d": 0.01}, "isotropic_a_MHz": {"HSE06": -53.1, "DD-PBE0": -49.5, "r²SCAN": -49.1, "PBEsol": -34.0, "PBEsol on the mesh": -36.6}, "axial_b_MHz": {"HSE06": -0.43, "DD-PBE0": -0.48, "r²SCAN": -0.5, "PBEsol": -0.71, "PBEsol on the mesh": -0.81}, "principal_values_in_HSE06_MHz": [-54.0, -52.9, -52.5], "axis_of_b_in_HSE06": "0.81 -0.59 -0.08", "quadrupole_coupling_eQVzz/h_MHz": {"HSE06": 4.75, "DD-PBE0": 4.7, "r²SCAN": 5.08, "PBEsol": 5.3, "PBEsol on the mesh": 5.11}, "η_in_HSE06": 0.89}, {"nucleus": "¹⁴N", "count": 1, "role": "the one with the most spin in HSE06", "place_Å": "-0.95 -0.55 0.77", "neighbours": "2 Ga at 1.92 Å, 1 Zn at 2.08 Å and 1 Mg at 2.09 Å", "spin_on_each_atom": {"HSE06": 0.648, "DD-PBE0": 0.593, "r²SCAN": 0.495, "PBEsol": 0.377, "PBEsol on the mesh": 0.43}, "spin_in_its_sphere_in_HSE06": {"s": 0.016, "p": 0.435}, "isotropic_a_MHz": {"HSE06": 9.82, "DD-PBE0": 8.44, "r²SCAN": 15.3, "PBEsol": 4.92, "PBEsol on the mesh": 5.73}, "core's_part_of_a_in_HSE06_MHz": -15.8, "axial_b_MHz": {"HSE06": 14.6, "DD-PBE0": 13.3, "r²SCAN": 11.0, "PBEsol": 7.37, "PBEsol on the mesh": 8.16}, "principal_values_in_HSE06_MHz": [39.1, -5.71, -3.87], "axis_of_b_in_HSE06": "0.48 0.28 0.83", "quadrupole_coupling_eQVzz/h_MHz": {"HSE06": 4.28, "DD-PBE0": 3.77, "r²SCAN": 2.75, "PBEsol": 1.49, "PBEsol on the mesh": 1.86}, "η_in_HSE06": 0.47}, {"nucleus": "⁶⁹Ga", "count": 2, "place_Å": "-2.43 2.28 -1.23", "from_the_nearest_atom_with_the_most_spin_Å": 3.76, "neighbours": "4 N at 1.93 to 1.95 Å", "spin_on_each_atom": {"HSE06": -0.003, "DD-PBE0": -0.002, "r²SCAN": -0.002, "PBEsol": 0.0, "PBEsol on the mesh": 0.0}, "spin_in_its_sphere_in_HSE06": {"s": -0.003, "p": -0.002, "d": 0.005}, "isotropic_a_MHz": {"HSE06": -28.6, "DD-PBE0": -25.4, "r²SCAN": -24.3, "PBEsol": -15.7, "PBEsol on the mesh": -14.4}, "axial_b_MHz": {"HSE06": 0.91, "DD-PBE0": 0.86, "r²SCAN": 0.77, "PBEsol": 0.71, "PBEsol on the mesh": 0.46}, "principal_values_in_HSE06_MHz": [-29.9, -29.1, -26.8], "axis_of_b_in_HSE06": "-0.37 0.92 0.11", "quadrupole_coupling_eQVzz/h_MHz": {"HSE06": -5.28, "DD-PBE0": -5.37, "r²SCAN": -5.6, "PBEsol": -5.84, "PBEsol on the mesh": -5.75}, "η_in_HSE06": 0.65}, {"nucleus": "⁶⁹Ga", "count": 2, "place_Å": "-0.83 -2.32 -3.81", "from_the_nearest_atom_with_the_most_spin_Å": 4.91, "neighbours": "4 N at 1.94 to 1.95 Å", "spin_on_each_atom": {"HSE06": 0.0, "DD-PBE0": 0.001, "r²SCAN": 0.001, "PBEsol": 0.003, "PBEsol on the mesh": 0.003}, "spin_in_its_sphere_in_HSE06": {"s": -0.002, "d": 0.005}, "isotropic_a_MHz": {"HSE06": -22.3, "DD-PBE0": -20.9, "r²SCAN": -22.2, "PBEsol": -14.2, "PBEsol on the mesh": -12.0}, "axial_b_MHz": {"HSE06": 1.05, "DD-PBE0": 1.14, "r²SCAN": 1.05, "PBEsol": 1.0, "PBEsol on the mesh": 1.28}, "principal_values_in_HSE06_MHz": [-23.6, -22.9, -20.2], "axis_of_b_in_HSE06": "-0.07 -0.24 0.97", "quadrupole_coupling_eQVzz/h_MHz": {"HSE06": 1.84, "DD-PBE0": 1.81, "r²SCAN": 1.75, "PBEsol": 1.88, "PBEsol on the mesh": 1.83}, "η_in_HSE06": 0.93}, {"nucleus": "⁶⁹Ga", "count": 2, "place_Å": "2.37 -0.48 -1.23", "from_the_nearest_atom_with_the_most_spin_Å": 3.88, "neighbours": "4 N at 1.91 to 1.96 Å", "spin_on_each_atom": {"HSE06": -0.001, "DD-PBE0": -0.001, "r²SCAN": 0.0, "PBEsol": 0.002, "PBEsol on the mesh": 0.002}, "spin_in_its_sphere_in_HSE06": {"s": -0.002, "d": 0.004}, "isotropic_a_MHz": {"HSE06": -21.8, "DD-PBE0": -19.7, "r²SCAN": -18.7, "PBEsol": -12.8, "PBEsol on the mesh": -14.0}, "axial_b_MHz": {"HSE06": 1.09, "DD-PBE0": 1.09, "r²SCAN": 1.04, "PBEsol": 0.95, "PBEsol on the mesh": 0.69}, "principal_values_in_HSE06_MHz": [-23.1, -22.7, -19.7], "axis_of_b_in_HSE06": "0.72 -0.67 0.18", "quadrupole_coupling_eQVzz/h_MHz": {"HSE06": -10.9, "DD-PBE0": -10.8, "r²SCAN": -10.6, "PBEsol": -10.7, "PBEsol on the mesh": -10.6}, "η_in_HSE06": 0.2}, {"nucleus": "¹⁴N", "count": 2, "place_Å": "-0.84 -2.39 -1.87", "from_the_nearest_atom_with_the_most_spin_Å": 3.22, "neighbours": "3 Ga at 1.92 to 1.94 Å and 1 Zn at 2.01 Å", "spin_on_each_atom": {"HSE06": 0.149, "DD-PBE0": 0.145, "r²SCAN": 0.137, "PBEsol": 0.12, "PBEsol on the mesh": 0.119}, "spin_in_its_sphere_in_HSE06": {"s": 0.005, "p": 0.107}, "isotropic_a_MHz": {"HSE06": 3.48, "DD-PBE0": 3.02, "r²SCAN": 4.81, "PBEsol": 2.17, "PBEsol on the mesh": 2.12}, "core's_part_of_a_in_HSE06_MHz": -4.01, "axial_b_MHz": {"HSE06": 3.28, "DD-PBE0": 3.12, "r²SCAN": 2.83, "PBEsol": 2.21, "PBEsol on the mesh": 2.04}, "principal_values_in_HSE06_MHz": [10.0, 0.89, -0.48], "axis_of_b_in_HSE06": "-0.16 0.89 0.42", "quadrupole_coupling_eQVzz/h_MHz": {"HSE06": 0.41, "DD-PBE0": 0.34, "r²SCAN": 0.25, "PBEsol": -0.15, "PBEsol on the mesh": -0.3}, "η_in_HSE06": 0.96}], "agreement_between_methods": {"about": "Each is against HSE06. The overlap is 1 − Σ|s − s′|/Σ(|s| + |s′|) over all atoms, and is 1 where their spins are the same. The counts and the mean are over the shells above that have a principal value of 5 MHz or more in HSE06, and the mean is of the changes' sizes, in the principal value whose axis lies nearest to that of HSE06's largest.", "DD-PBE0": {"overlap_of_the_atoms'_spins": 0.97, "shells_with_the_same_sign_of_a": "7 of 7", "same_strongest_shell": true, "mean_change_in_the_largest_principal_value_percent": 8}, "r²SCAN": {"overlap_of_the_atoms'_spins": 0.91, "shells_with_the_same_sign_of_a": "7 of 7", "same_strongest_shell": true, "mean_change_in_the_largest_principal_value_percent": 9}, "PBEsol": {"overlap_of_the_atoms'_spins": 0.83, "shells_with_the_same_sign_of_a": "7 of 7", "same_strongest_shell": true, "mean_change_in_the_largest_principal_value_percent": 42}}, "host_crystal": {"space_group": "P6_3mc", "primitive_cell_Å": ["3.1839 0.0000 0.0000", "-1.5920 2.7574 0.0000", "0.0000 0.0000 5.1846"], "supercell_matrix": [[3, -1, 1], [-2, -3, 2], [1, -2, -2]], "nearest_image_Å": 12.6}, "run_times": ["a rough start in PBEsol or PBEsol+U, an HSE06 relaxation, and the couplings in HSE06 and then in the three other methods, and in PBEsol on a mesh, in VASP (156 atoms): 22,438 s on 32 vCPUs (AMD EPYC)."]}